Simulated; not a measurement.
{"formula": "Cd3ZnO4", "space_group": "Pmn2_1", "property": "point defect", "of": {"defect": "Cl on O's site", "site": ["O", "4b", 0.233, 0.6771, 0.6003]}, "method": {"name": "r²SCAN supercell at one k-point, searched from several starting structures in PBEsol, relaxed in VASP, given its energies by single points in our DFT code, corrected for its size, and set against HSE06's band edges", "program": "VASP 6.6.1 for the supercells' structures, with our DFT code for their energies, our DFT code for the band edges and the permittivity, and pydefect 0.10.1 for the correction", "known_error": "Twenty donors' levels were 0.15 eV from measured ones on average, but the seven deeper than 0.1 eV were 0.4 off and the worst 1.4; formation energies were 0.5 eV off for Schottky and Frenkel pairs, nearly all in halides, and a like calculation of neutral oxygen vacancies was 0.8 eV off. All those tests but the oxygen vacancies' had VASP's energies for the supercells, and not our DFT code's. The cells weren't relaxed again in our DFT code, which would usually change the energies only slightly."}, "notes": ["Charges from +1 to −1 were calculated, in a supercell of 64 atoms whose images lie 10.9 Å apart. There, at one mean-value k-point, away from Γ, VASP relaxed twelve defect structures with PBEsol, and then, with r²SCAN, the best at each charge that the defect held. A relaxation stops, often at its first step in the second functional, once it is predicted to gain under 4 meV more in the first or 8 meV in the second, and that gain is counted. One that runs out of steps may have up to 50 meV left. The size correction (after Kumagai and Oba) uses a static permittivity of 10.8 to 11.8 by axis, from our DFT code's perturbation theory with r²SCAN. That functional gives this crystal a direct gap of only 0.27 eV, so the permittivity is a rough one, from a coarse k-mesh that avoids the points of high symmetry. Of three sites it is on the one that is lowest at a charge of +1, by 0.09 and 0.20 eV in PBEsol. Its other charges were started only there, and on another site its levels may differ.", "Only the nearest neighbours are listed, so longer bonds may be left out.", "The remaining notes are on the crystal's structure and ground state.", "The gap of an oxide of Zn, Cd, In or tetravalent Sn in r²SCAN is often half the real one."], "caution": "Some of these results are doubtful; see the notes after them.", "structure": {"cell": {"a": 7.052, "b": 6.117, "c": 5.57}, "sites": [["Cd", "2a", 0, 0.1581, 0], ["Cd", "4b", 0.2477, 0.3307, 0.498], ["Zn", "2a", 0, 0.8292, 0.4963], ["O", "2a", 0, 0.1361, 0.6028], ["O", "2a", 0, 0.8259, 0.1433], ["O", "4b", 0.233, 0.6771, 0.6003]], "relaxed_in": "r²SCAN", "starting_structure": "a calculated one from the Alexandria database"}, "values": {"host_band_gap_eV": 1.3, "stable_charges": [1, 0], "further_charges_may_be_stable": true, "transition_levels": [{"charges": "+1/0", "above_valence_band_eV": 1.29, "below_conduction_band_eV": 0.01, "kind": "shallow donor"}], "formation_energy_with_fermi_level_at_valence_band_top_eV": {"+1": -1.72, "0": -0.43}, "formation_energy_with_fermi_level_in_mid_gap_eV": -1.07, "growth_for_these_energies": {"favours_the_defect": "most", "chemical_potentials_from_elements_at_0_K_eV": {"Cl": -2.08, "O": -2.51}, "in_equilibrium_with": ["the phases into which the crystal would decompose, in its place", "elemental Cd", "solid CdO from the Materials Project", "solid Cd₃O₂Cl₂ from the Materials Project"]}}, "ground_state": {"method": "r²SCAN", "program": "our DFT code", "energy_above_hull_meV_per_atom": 62, "magnetic_order": "none"}, "notes_on_the_results": {"notes": ["Its formation energy is below zero at every Fermi level, so either the crystal takes up this defect in bulk, or a competing phase that would limit it isn't listed.", "Aligned by the mean electrostatic potential, HSE06's valence-band top lies 0.73 eV below r²SCAN's, and its conduction-band bottom 0.31 eV above r²SCAN's, whose gap is 0.26 eV with the supercell's settings. Unless it is said below, a deep level stays put while those edges move, so its depth changes by that edge's shift.", "The formation energies and levels are from single points in our DFT code with r²SCAN, at the same k-point, on the structures that VASP relaxed: the perfect cell's and the defect's at a charge of +1. The elements' energies are our DFT code's too, as the chemical potentials are. The structures, the spins, the orbitals that decide which states count and the band masses are VASP's. So are r²SCAN's own gap and band edges above.", "The level (+1/0) is shallow: no deeper state of its electron was found by a search that began in PBEsol, and a hydrogen-like model with a calculated band mass of 0.11 free-electron masses binds it by roughly 0.012 eV.", "At a charge of +1, it has 1 Zn at 2.43 Å and 3 Cd at 2.61 to 2.64 Å, where O had 1 Zn at 1.98 Å and 3 Cd at 2.21 Å.", "These energies put the crystal 62 meV per atom above its competing phases of other formulas, so it is taken as level with them, which narrows the chemical potentials' range or fixes them.", "At a charge of −1 the extra electrons spread widely from each of the search's usual starting structures that settled in PBEsol, whose conduction band lies too low. So four distorted starting structures were relaxed again at a k-point where that band lies 0.90 eV higher. None gave a settled structure with those electrons localised in the gap. A DX centre isn't ruled out.", "Cl₂ and O₂ are taken as no richer than at 1000 K and 1 bar, and all else is at 0 K. No growth is in equilibrium with so unstable a crystal. Its own atoms' chemical potentials are on average 0.06 eV higher than those that are used, and one element's may be many times that, which would shift the formation energies, but not the levels. The supercell's shape and volume were held, and the strain around this Cl reaches its images, so the formation energies may be too high or too low."]}, "run_times": {"this_property": ["Our DFT code, r²SCAN single point (16 atoms, 48 k-points): 9 s on 4 vCPUs (AMD EPYC 9R45).", "Our DFT code, HSE06 single point (16 atoms, 64 k-points): 3.6 min on 16 vCPUs (AMD EPYC 7R43).", "Our DFT code, r²SCAN single point with band energies (16 atoms, 72 k-points, bands at 4 k-points): 23 s on 4 vCPUs (Intel Xeon 6975P-C).", "Our DFT code, r²SCAN DFPT permittivity and Born charges with their ground state (16 atoms, 36 k-points): 8.4 min on 4 vCPUs (AMD EPYC 9R45).", "Our DFT code, r²SCAN DFPT Γ-point phonons with their ground state (16 atoms, 36 k-points): 23 min on 16 vCPUs (AMD EPYC).", "pydefect, finite-size charge corrections, 11 runs: 2 s each on 4 vCPUs (AMD EPYC), summing to 22 s.", "Our DFT code, r²SCAN single point, 2 runs (64 atoms, 1 k-point): 30 s (charged cell) and 55 s on 4 vCPUs (Intel Xeon).", "Its runs, timed or not, include those on the perfect crystal, and any on an element, but not those behind its hull of competing phases."]}}